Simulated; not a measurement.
{"fragment": "Ru(cymene)(chd)", "formula": "RuC16H22", "covered_by": "O*, 8 in the cell, or 5.0 a nm²", "abbreviations": {"cymene": "p-cymene, C10H14", "chd": "1,3-cyclohexadiene, C6H8"}, "face": "Ru(0001)", "about": "Part of a network of reactions for the thermal atomic layer deposition of Ru on itself. The slab was cut from the crystal at rev-vdW-DF2's lattice (a = 2.711, c = 4.276 Å), and is 6.4 Å thick, with its lowest 50% of atoms held. In rev-vdW-DF2's tests of this slab with Cl, CO and an adatom, a finer k-mesh than the energies' moved an energy of adsorption by up to 0.01 eV (0.5%), a wider cell (where the site was the same) by 0.01 eV (0.6%), and more held layers by 0.07 eV (3.3%), where the percentages are of those energies' mean size.", "method": "Plane-wave PAW DFT in our DFT code. rev-vdW-DF2 made the structures and vibrations, from starts that learned potentials proposed, and r²SCAN+rVV10, optB88-vdW and RPBE are single points on those structures. optB88-vdW is close kin to rev-vdW-DF2, so their agreement shows little. RPBE has no dispersion, so it binds large fragments too weakly, to the slab and to each other. A star marks what is adsorbed. Energies are electronic, with no zero-point energy unless they say so. PET-MAD ran with D3 dispersion. The slab is Ru100, with its lowest 50 atoms held, in a cell of 1.59 nm² by 32.5 Å, with a dipole correction. Its k-mesh is 2×2 shifted for structures and 3×3 shifted for energies, which are extrapolated from a Gaussian smearing of 0.2 eV. Each energy had a search for lower electronic states. rev-vdW-DF2's also tested for a magnet, and the other methods have spin only where it found one. In a bond or a structure the slab's atoms are marked (s) and the layer's (l), and z is from the slab's highest atom under the layer alone. Atoms count as bonded within 1.22 times the sum of their covalent radii plus 0.1 Å, and hollows of different stacking aren't told apart. Wavenumbers are with the slab held still, so by the reduced mass the stretch of a bond to one of its atoms is too low, by up to about half where that atom is much the lighter. The layer is held still too, so the stretch of a heavy atom's bond to one of its light atoms can be several times too low. The layer's copies are spectators, and whatever the equation names is added to them. Every structure has that same count, which stay whole on the slab but are arranged anew, and its energy is taken against the layer alone, as its own search arranged it, which needn't be the lowest way. What is added can squeeze the spectators into the rest of a small cell, which can cost more than on a wide face at this coverage. Only a metal atom that is added, bare or in a complex, may bond to spectators, and not if one of its ligands is their like. Any other bond to one counts as another species, and so as another step. Whether such a layer would form, or last at a process's temperature, isn't tested here.", "the_layer_alone_in_rev-vdW-DF2": {"copies_by_their_bonds": {"O to 3 Ru": 8}}, "known_errors": ["Against 9 binding energies of H, O and small molecules on Ru, Rh and Ir, derived from measurements, the mean absolute error was 0.33 eV (29% of the mean size) in rev-vdW-DF2, 0.49 (43%) in r²SCAN+rVV10, 0.33 (29%) in optB88-vdW and 0.29 (25%) in RPBE. In rev-vdW-DF2, all of them were too strong. RPBE's error is mostly that of NH₃ and two alkanes, which it binds too weakly or not at all. In rev-vdW-DF2, 7 differences between them of over 0.2 eV (0.61 on average) were 25% off, and 100% had the right sign. So rev-vdW-DF2 missed our pass mark (0.2 eV and 25%, with differences under 50% off and 85% right in sign). Trends between faces are barely tested. No measured case had a halogen, a precursor or a large ligand, or was on Mo or a compound.", "In all 26 whole reactions that were checked against tabulated enthalpies (of metal halides, carbonyls and RuO₄), all four methods put the way from the gaseous precursor to the film too far uphill, by a mean 1.6 to 1.9 eV a molecule (47% to 57% of the mean size). Their spread doesn't show this error, and how it's shared among the steps is unknown.", "That check is of clean faces. Among spectators only two values were checked, water's binding among O on Ru and CO's barrier to burning among O on Rh (with 0.44 of a layer, against the measured 0.5), and the mean absolute error was 0.18 eV (20% of the mean size) in rev-vdW-DF2, 0.33 (37%) in r²SCAN+rVV10, 0.18 (21%) in optB88-vdW and 0.27 (30%) in RPBE. These are too few for a pass.", "A lower arrangement may exist. A fragment that is no step's reactant has seldom had such a start.", "Of 161 random states and tops on covered faces, a search twice as long from another seed found one lower by over 0.1 eV for 29 (18%), by 1.12 eV at most, and only a higher one for 25. It found one for 1 of the 2 that had none.", "In 14 random cases with no spin in the narrower cells, VASP's r²SCAN+rVV10 gave the saddles' heights over their two ends within 0.008 eV of this program's on average (1.0% of their mean size), and 0.04 eV at worst."], "search": "The learned potential PET-MAD relaxed 56 starts, and then 48 changes to the lowest. The starts brought the free molecule down onto the layer or into a hole in it, or took its poses from the clean face, so a lower form may lie behind a barrier. Another learned potential relaxed the lowest again. DFT relaxed 5 of the proposed structures.", "reaction": "Ru(cymene)(chd)(g) → Ru(cymene)(chd)*", "its_energy_eV": {"covered": {"rev-vdW-DF2": -1.48, "r²SCAN+rVV10": -1.81, "optB88-vdW": -1.69, "RPBE": 0.54, "range": "2.35 eV, 170% of their mean size (0.33 eV without RPBE)", "signs": "differ, but only by RPBE's"}, "clean": {"rev-vdW-DF2": -1.84, "r²SCAN+rVV10": -2.34, "optB88-vdW": -1.76, "RPBE": 1.03}}, "rise_from_the_clean_face_eV": {"rev-vdW-DF2": 0.35, "r²SCAN+rVV10": 0.53, "optB88-vdW": 0.07, "RPBE": -0.5, "range": "1.03 eV, 284% of their mean size (0.46 eV without RPBE)", "signs": "differ, but only by RPBE's"}, "in_rev-vdW-DF2": {"bonded": "C to 1 Ru; H to 1 Ru", "bonded_on_the_clean_face": "C to 1 Ru (×3); H to 1 Ru", "bonds_to_the_slab_Å": {"C26–Ru(s)": [2.41], "H27–Ru(s)": [1.98]}, "own_bonds_Å": {"Ru1–C6": 2.22, "C2–C6": 1.5, "Ru1–C7": 2.25, "C6–C7": 1.42, "Ru1–C9": 2.25, "C7–C9": 1.42, "Ru1–C11": 2.24, "C9–C11": 1.43, "C11–C12": 1.52, "C12–C14": 1.53, "C12–C18": 1.54, "Ru1–C22": 2.24, "C11–C22": 1.43, "Ru1–C24": 2.22, "C6–C24": 1.44, "C22–C24": 1.41, "Ru1–C26": 2.13, "C26–H27": 1.15, "Ru1–C28": 2.12, "C26–C28": 1.45, "Ru1–C30": 2.23, "C28–C30": 1.42, "C30–C32": 1.51, "C32–C35": 1.54, "Ru1–C38": 2.18, "C26–C38": 1.45, "C35–C38": 1.51}, "bader_charge_e": 0.28, "bader_charges_e": {"Ru1": 0.65, "C2": 0.04, "C6": -0.07, "C7": -0.07, "C9": -0.08, "C11": -0.07, "C12": 0.08, "C14": 0.02, "C18": 0.02, "C22": -0.08, "C24": -0.09, "C26": -0.25, "C28": -0.12, "C30": -0.1, "C32": 0.06, "C35": 0.06, "C38": -0.11}, "work_function_eV": {"the_layer_alone": 5.69, "with_it": 4.46}, "wavenumbers_cm-1": "25 30 36 48 56 76 83 95 110 113 131 150 161 181 211 228 239 261 279 307 318 332 349 375 391 407 422 435 479 498 529 540 557 596 627 656 676 771 783 788 791 821 843 846 864 877 890 904 907 919 926 944 959 967 980 986 998 1005 1020 1041 1076 1089 1102 1121 1128 1140 1159 1192 1201 1215 1248 1259 1262 1276 1302 1309 1345 1351 1357 1366 1370 1373 1381 1403 1424 1427 1431 1437 1437 1439 1449 1452 1455 1465 1518 2441 2868 2886 2901 2929 2936 2938 2953 2971 2994 2999 3001 3012 3022 3023 3026 3038 3039 3081 3081 3082 3111", "to_the_nearest_spectators_Å": ["H39–O(l) 2.23", "H29–O(l) 2.58", "H17–O(l) 2.59"], "structure_Å": "Ru1 0.00 0.00 4.16; C2 -1.22 2.35 6.23; H3 -1.90 1.64 6.72; H4 -1.78 2.88 5.45; H5 -0.90 3.08 6.99; C6 -0.03 1.64 5.65; C7 0.62 2.14 4.49; H8 0.23 3.03 3.98; C9 1.71 1.44 3.93; H10 2.15 1.79 2.99; C11 2.20 0.23 4.50; C12 3.37 -0.48 3.84; H13 3.17 -0.47 2.76; C14 3.55 -1.94 4.27; H15 2.62 -2.51 4.16; H16 3.88 -2.01 5.32; H17 4.32 -2.41 3.65; C18 4.67 0.32 4.08; H19 4.58 1.35 3.70; H20 5.51 -0.16 3.55; H21 4.91 0.36 5.15; C22 1.59 -0.23 5.71; H23 1.93 -1.16 6.17; C24 0.49 0.46 6.27; H25 0.00 0.06 7.16; C26 -0.66 -0.85 2.32; H27 0.11 -0.24 1.72; C28 -1.74 -0.11 2.95; H29 -2.12 0.82 2.53; C30 -2.14 -0.62 4.22; H31 -2.81 0.02 4.79; C32 -2.28 -2.11 4.47; H33 -2.28 -2.29 5.55; H34 -3.27 -2.44 4.09; C35 -1.15 -2.88 3.79; H36 -1.55 -3.57 3.01; H37 -0.62 -3.52 4.51; C38 -0.16 -1.93 3.15; H39 0.80 -2.36 2.87; Ru(s) -0.47 -0.83 -0.08; O(l) 2.23 -2.28 1.16; O(l) -0.47 2.24 1.13; O(l) 5.07 -2.33 1.17"}, "run_times": ["a search for a fragment's layers with the learned potential PET-MAD (137 atoms): 3,325 s on 16 vCPUs (AMD EPYC).", "anneals by molecular dynamics, and relaxations with a learned potential, and not DFT (108 atoms): 91 s on one shared H100.", "relaxations with a learned potential, and not DFT, 2 runs (108 to 147 atoms): 1 to 2 s each on one shared H100.", "rev-vdW-DF2 relaxation of a slab in our DFT code, 9 runs (108 to 147 atoms): 76 to 2,777 s each on 16 vCPUs (AMD EPYC, Intel Xeon).", "rev-vdW-DF2 single point on a slab in our DFT code, with a search for lower electronic states, 2 runs (108 atoms): 147 to 483 s each on 16 vCPUs (AMD EPYC, Intel Xeon).", "a search for a fragment's poses with the learned potential PET-MAD (139 atoms): 688 s on 16 vCPUs (AMD EPYC).", "a search for a fragment's poses among spectators with the learned potential PET-MAD (147 atoms): 598 s on 16 vCPUs (Intel Xeon).", "a run of our DFT code that needed more memory, 3 runs (108 to 147 atoms): 352 to 662 s each on 16 vCPUs (AMD EPYC, Intel Xeon).", "rev-vdW-DF2 single point on a slab in our DFT code, with a search for lower electronic states, 3 runs (108 to 147 atoms): 545 to 1,009 s each on 32 vCPUs (AMD EPYC, Intel Xeon).", "r²SCAN+rVV10 single point on a slab in our DFT code, with a search for lower electronic states, 2 runs (108 to 147 atoms): 936 to 1,014 s each on 16 vCPUs (Intel Xeon).", "optB88-vdW single point on a slab in our DFT code, with a search for lower electronic states, 2 runs (108 to 147 atoms): 372 to 520 s each on 16 vCPUs (Intel Xeon).", "RPBE single point on a slab in our DFT code, with a search for lower electronic states, 2 runs (108 to 147 atoms): 120 to 188 s each on 16 vCPUs (AMD EPYC, Intel Xeon).", "rev-vdW-DF2 force constants of an adsorbate by finite differences in our DFT code, 7 runs (147 atoms): 1,217 to 6,950 s each on 16 vCPUs (AMD EPYC, Intel Xeon)."]}